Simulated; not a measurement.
{"formula": "Hg3Ga2I2", "space_group": "P2/m", "property": "orbital make-up of the electronic states", "method": {"name": "r²SCAN+rVV10, with Löwdin's projections of the states", "program": "our DFT code", "known_error": "In our tests on 61 crystals, our DFT code and VASP agreed within 0.05 eV on a centre and 1 point on a share nine times in ten, but another choice of orbitals often changes a share by 10 to 60% of itself, and typically moves a centre by 0.1 eV, or by 0.3 for an early metal's d and 0.7 for a metal's p."}, "notes": ["Our DFT code projects the states on free atoms' orbitals, made orthogonal by Löwdin's method, and our own script averages over energy, so counts and shares are approximate.", "A shell's centre is the mean energy of the middle 80% of its filled states, over all its element's atoms, and its marks are the means around their 10% and 90% points. Its count includes its share of the bonds, so a formally empty shell has one too.", "Energies are from the Fermi level, and states are counted down to −17 eV. A shell may have gaps between its marks, so its centre is a mean and needn't be a level. Weight in a distant band can pull a mark far out, and the centre too.", "Densities of states are of both spins, and are converged to about 5%, except beside narrow peaks and in dips. Those at the Fermi level are averaged over about 0.1 eV, so beside a steep edge they take in its tail.", "The rest of the states lies in shells that aren't named, such as most elements' outer s, or in no orbital, as between the atoms. Most metals' empty p shells aren't projected on, so their neighbours' counts and shares take in part of that weight.", "These states are calculated without spin–orbit coupling, which would split Hg 5d and I 5p."], "caution": "The crystal's structure or ground state is in some doubt; see the notes after the results.", "structure": {"cell": {"a": 5.196, "b": 3.988, "c": 10.892, "beta": 101}, "sites": [["Hg", "1a", 0, 0, 0], ["Hg", "2m", 0.245, 0, 0.4363], ["Ga", "2m", -0.1025, 0, 0.2256], ["I", "2n", 0.4935, 0.5, 0.7909]], "relaxed_in": "r²SCAN+rVV10", "starting_structure": "a calculated one from the Alexandria database"}, "values": {"filled_shells": {"Hg 5d": {"electrons_per_atom": 9.9, "centre_eV": -7.3, "lower_mark_eV": -8.1, "upper_mark_eV": -6.7}, "Ga 4s": {"electrons_per_atom": 1.7, "centre_eV": -5.81, "lower_mark_eV": -9.1, "upper_mark_eV": -1.4}, "Ga 4p": {"electrons_per_atom": 2.0, "centre_eV": null, "lower_mark_eV": null, "upper_mark_eV": -0.6}, "I 5p": {"electrons_per_atom": 5.2, "centre_eV": -3.76, "lower_mark_eV": -6.3, "upper_mark_eV": -2.3}}, "states_at_the_fermi_level_per_eV_per_atom": 0.21, "mean_states_per_eV_per_atom_in_ranges_from_the_fermi_level": {"−1.5 to 0 eV": 0.2, "−0.3 to 0 eV": 0.18, "0 to 0.3 eV": 0.18, "0 to 1.5 eV": 0.32}, "shares_at_the_fermi_level_percent": {"Ga 4p": 51, "I 5p": 9, "Ga 4s": 8, "Hg 5d": 1, "the rest": 31}, "states_at_the_fermi_level_per_eV_per_atom_of_its_element": {"Hg 5d": 0.005, "Ga 4s": 0.056, "Ga 4p": 0.37, "I 5p": 0.067}}, "ground_state": {"method": "r²SCAN+rVV10", "program": "our DFT code", "energy_above_hull_meV_per_atom": 115, "magnetic_order": "none"}, "notes_on_the_results": {"notes": ["Part of Ga 4p lies far down, among the s bands, which pull its lower mark down to −10.6 eV, and can pull its centre too, which comes out at −3.94 eV, so neither is given as a value.", "Within 1.5 eV of the Fermi level the density of states, per eV and atom and averaged over about 0.1 eV, is highest (0.52) at the upper end of that range. Within 1.5 eV of the Fermi level it is lowest (0.17) at −0.20 eV.", "The remaining notes are on the crystal's structure and ground state.", "The crystal's relaxation moved far from the starting structure."]}, "run_times": {"this_property": ["Our DFT code, r²SCAN+rVV10 single point with density of states (7 atoms, 252 k-points, 1,326-point k-mesh for the density of states): 29 s on 16 vCPUs (Intel Xeon)."]}}